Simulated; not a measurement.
{"formula": "BiTiRuO6", "space_group": "P312", "property": "electronic permittivity and Born charges", "method": {"name": "HSE06 perturbation theory, with the ions held, on the structure from r²SCAN, in its magnetic order and averaged over that order's domains", "program": "dft", "known_error": "In our tests of HSE06 on 15 magnetic insulators, beside four in which it gave no value or didn't finish, the electronic permittivity was typically 6% from the measured one, and no crystal's mean error was much over 10%, except in two compounds of Eu, whose values were 20 and 51% too high, but no tested crystal had a moment on a 4d or 5d metal."}, "notes": ["The indices and the reflectance, at normal incidence, hold well below the gap and above the vibrations, and the polarisability is by Clausius and Mossotti's relation. A single permittivity is a mean over directions, and the single index and the reflectance follow from the mean electronic permittivity. The principal indices are listed lowest first, and the birefringence is their spread.", "Tensors have x along a and y in the plane of a and b, and a Born tensor is that of the atom at its site's listed position, with a row for each direction of the field.", "The structure's stability wasn't tested in HSE06.", "The values leave out spin–orbit coupling.", "The remaining notes are on the crystal's structure and ground state.", "With spin–orbit coupling a gap in r²SCAN is usually too narrow, so it needn't be nearer the real one than the gap without.", "The magnetic orders were compared without spin–orbit coupling, which is strong on Ru, and can change which is lowest.", "r²SCAN can choose the wrong magnetic order, or give one to a crystal that really has none."], "caution": "Some of these results are doubtful; see the notes after them.", "values": {"electronic_permittivity": 7.1, "refractive_index": 2.67, "principal_refractive_indices": [2.567, 2.713, 2.713], "birefringence": 0.145, "reflectance_below_the_gap": 0.206, "electronic_polarisability_Å3_per_formula_unit": 18.2, "electronic_permittivity_tensor": [[7.36, 0, 0], [0, 7.36, 0], [0, 0, 6.59]], "born_charges_e": [{"site": "Bi", "mean": 5.81, "tensor": [[5.17, 0, 0], [0, 5.17, 0], [0, 0, 7.09]]}, {"site": "Ti", "mean": 5.78, "tensor": [[7.19, 0, 0], [0, 7.19, 0], [0, 0, 2.98]]}, {"site": "Ru", "mean": 6.51, "tensor": [[7.26, 0, 0], [0, 7.26, 0], [0, 0, 5.02]]}, {"site": "O", "mean": -3.02, "tensor": [[-2.67, -0.36, -1.72], [-0.2, -3.87, -0.11], [-1.67, -0.43, -2.51]]}]}, "structure": {"cell": {"a": 5.147, "c": 4.957}, "sites": [["Bi", "1a", 0, 0, 0], ["Ti", "1d", "1/3", "2/3", 0.5], ["Ru", "1f", "2/3", "1/3", 0.5], ["O", "6l", 0.3692, 0.0012, 0.2837]], "relaxed_in": "r²SCAN", "starting_structure": "a calculated one, made by putting other elements into a structure from the Materials Project or the Crystallography Open Database and relaxing it with the learned potential PET-OMat"}, "ground_state": {"method": "r²SCAN", "program": "dft", "energy_above_hull_meV_per_atom": 0, "magnetic_order": "antiferromagnetic"}, "notes_on_the_results": {"notes": ["Where the gap without exact exchange is narrow or closed, as it is here, HSE06's electronic permittivity can be far off. In our test on PbS, as HSE06 relaxed it, it was 24% too low.", "The remaining notes are on the crystal's structure and ground state.", "Without a U, the gap in r²SCAN of a compound with moments on an open d shell can be several times too narrow."]}, "run_times": {"this_property": ["HSE06 single point (18 atoms, 36 k-points, spin-polarised): 41 s on 16 vCPUs (AMD EPYC).", "HSE06 DFPT permittivity and Born charges with their ground state (18 atoms, 36 k-points, further k-points of its own for the field's response, spin-polarised): 12 min on 32 vCPUs (AMD EPYC).", "Together these used 6.6 vCPU-hours."]}}